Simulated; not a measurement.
{"formula": "MgCd2Te3", "space_group": "Cc", "property": "point defect", "of": {"defect": "interstitial Cd"}, "method": {"name": "HSE06 supercell at one k-point, with the atoms held where r²SCAN+rVV10 left them after a search in PBEsol, and corrected for its size", "program": "VASP 6.6.1, with our DFT code for the band gap and the permittivities, and pydefect 0.10.1 for the correction", "known_error": "This sort of defect wasn't checked systematically, but donors' levels deeper than 0.1 eV were 0.3 eV from measured ones on average, and anion vacancies' 0.5 eV."}, "notes": ["Charges from +2 to 0 were calculated, in a supercell of 48 atoms whose images lie 12.1 Å apart. There, at one mean-value k-point, away from Γ, VASP relaxed seven defect structures with PBEsol, and then, with r²SCAN+rVV10, the best at each charge that the defect held. A relaxation stops, often at its first step in the second functional, once it is predicted to gain under 4 meV more in the first or 8 meV in the second, and that gain is counted. One that runs out of steps may have up to 50 meV left. The size correction (after Kumagai and Oba) uses a static permittivity of 9.1 to 9.2 by axis.", "Each charge's spin was chosen at a k-point that splits degenerate levels, and in PBEsol unless another came close there, so a higher one may be the true one. Only its likeliest places were calculated, so a lower one may have been missed. Only the nearest neighbours are listed, so longer bonds may be left out.", "The remaining notes are on the crystal's structure and ground state.", "The gap in r²SCAN+rVV10 is typically 20 to 30% too narrow, by our tests.", "With spin–orbit coupling a gap in r²SCAN+rVV10 is usually too narrow, so it needn't be nearer the real one than the gap without."], "caution": "Some of these results are doubtful; see the notes after them.", "values": {"host_band_gap_eV": 2.15, "stable_charges": [2, 1, 0], "further_charges_may_be_stable": true, "transition_levels": [{"charges": "+2/+1", "above_valence_band_eV": 1.65, "below_conduction_band_eV": 0.5}, {"charges": "+1/0", "above_valence_band_eV": 1.82, "below_conduction_band_eV": 0.33}]}, "structure": {"cell": {"a": 7.946, "b": 13.766, "c": 7.953, "beta": 109.47}, "sites": [["Mg", "4a", 0, 0.0829, 0], ["Cd", "4a", 0.0007, 0.2493, 0.5018], ["Cd", "4a", 0.0013, 0.4166, 0.0012], ["Te", "4a", 0.3715, 0.0836, 0.1244], ["Te", "4a", 0.3776, 0.2522, 0.6251], ["Te", "4a", 0.3784, 0.4189, 0.1291]], "relaxed_in": "r²SCAN+rVV10", "starting_structure": "a calculated one from the Alexandria database"}, "ground_state": {"method": "r²SCAN+rVV10", "program": "our DFT code", "energy_above_hull_meV_per_atom": 2, "magnetic_order": "none"}, "notes_on_the_results": {"notes": ["VASP then ran HSE06 on three of the defect's structures and on the perfect cell, with the atoms held. Those are the states that were stable in r²SCAN or might become so, and the hybrid hasn't tested any other charge. The valence-band top is the perfect cell's highest level, moved by r²SCAN's step from its k-point to the true top, and the gap of 2.1 eV is HSE06's by our DFT code. These values leave out spin–orbit coupling, which narrows the ground state's gap by 0.26 eV.", "As the Fermi level rises through the gap, the defect's charge goes from +2 to +1, then 0. (+2/+1) lies 1.65 eV above the valence-band top and 0.50 eV below the conduction-band bottom. (+1/0) lies 1.82 eV above the valence-band top and 0.33 eV below the conduction-band bottom. No negative state was found to be stable in the gap.", "Counting from the valence-band top, the study from r²SCAN+rVV10's energies, in the same gap, has (+2/+1) at 1.55 eV; (+1/0) at 1.72 eV.", "At a charge of +2, it has 4 Te at 2.84 to 2.87 Å, 2 Mg at 3.37 Å and 4 Cd at 3.36 to 3.40 Å. At a charge of +1, with one unpaired electron and 37% of the atoms' spin on one Cd, it has 4 Te at 2.93 to 2.98 Å, 2 Mg at 3.26 to 3.31 Å and 4 Cd at 3.26 to 3.34 Å. At a charge of 0, it has 4 Te at 3.07 to 3.13 Å, 4 Cd at 3.09 to 3.31 Å and 2 Mg at 3.14 to 3.19 Å.", "No run was made at a negative charge, since the search stops where PBEsol shows no level of the defect's own for more electrons, so such a state isn't ruled out.", "The charge +1 is stable by only 0.09 eV, which is within this method's error, so it may not be stable at all."]}, "run_times": {"this_property": ["Our DFT code, r²SCAN single point, 2 runs (12 atoms): 16 s (3×3×3 k-mesh) and 43 s (96 k-points) on 4 vCPUs (Intel Xeon 6975P-C).", "Our DFT code, r²SCAN single point with band energies, 3 runs (12 atoms): from 18 s (3×3×3 k-mesh, bands at 5 k-points) to 40 s (3×3×3 k-mesh, bands at 80 k-points) on 4 vCPUs, summing to 88 s.", "Our DFT code, HSE06 single point (12 atoms, 3×3×3 k-mesh): 2.4 min on 16 vCPUs (AMD EPYC).", "Our DFT code, r²SCAN DFPT Γ-point phonons, permittivity and Born charges with their ground state (12 atoms, 36 k-points, 180-point k-mesh for the density and further k-points of its own for the field's response): 11 s on one H100 GPU.", "pydefect, finite-size charge corrections, 9 runs: 2 to 3 s each on 4 vCPUs (AMD EPYC), summing to 26 s.", "Its runs, timed or not, include those on the perfect crystal, and the semilocal search for the defect's structures."]}}